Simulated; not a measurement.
{"formula": "SrMg2BiSb", "space_group": "P3m1", "property": "effective masses", "method": {"name": "r²SCAN+rVV10 without spin–orbit coupling or phonons, as the bare bands' conductivity masses, averaged over each edge's carriers at 300 K", "program": "The DFT code and BoltzTraP2 26.3.1", "known_error": "Without spin–orbit coupling, masses in compounds of Tl, Pb, Bi, Po or At can be far off, and in our tests on two lead chalcogenides were about four times the measured ones or more."}, "notes": ["A carrier's mass is the harmonic mean over directions.", "The distance to the next band is the least at one k-point, among the states within 0.1 eV of the edge.", "Spin–orbit coupling on its heavy atoms can change the masses markedly.", "Spin–orbit coupling splits a degenerate valence top, and can make the holes' density-of-states mass lighter.", "The remaining notes are on the crystal's structure and ground state.", "Without spin–orbit coupling, the gap in r²SCAN+rVV10 of a compound of Pb, Bi or Po can be far wider than the real one, as it is in PbTe and Bi₂Te₃.", "With spin–orbit coupling a gap in r²SCAN+rVV10 is usually too narrow, so it needn't be nearer the real one than the gap without."], "values": {"electron_mass_mₑ": 0.32, "electron_masses_by_direction_mₑ": {"in the ab plane": 0.23, "along c": 1.6}, "electron_density_of_states_mass_mₑ": 1.2, "effective_density_of_conduction_states_at_300_K_per_cm3": 3.2e+19, "conduction_bottom_at": "M", "distance_to_the_next_conduction_band_eV": 1.01, "hole_mass_mₑ": 0.48, "hole_masses_by_direction_mₑ": {"in the ab plane": 0.43, "along c": 0.61}, "hole_density_of_states_mass_mₑ": 0.93, "effective_density_of_valence_states_at_300_K_per_cm3": 2.2e+19, "valence_top_at": "Γ", "distance_to_the_next_valence_band_eV": 0.0}, "structure": {"cell": {"a": 4.753, "c": 7.875}, "sites": [["Sr", "1a", 0, 0, 0], ["Mg", "1b", "1/3", "2/3", 0.3668], ["Mg", "1c", "2/3", "1/3", 0.6203], ["Bi", "1b", "1/3", "2/3", 0.743], ["Sb", "1c", "2/3", "1/3", 0.2532]], "relaxed_in": "r²SCAN+rVV10", "starting_structure": "a calculated one from the Open Quantum Materials Database"}, "ground_state": {"method": "r²SCAN+rVV10", "program": "dft", "energy_above_hull_meV_per_atom": 2, "magnetic_order": "none"}, "notes_on_the_results": {"notes": ["Two bands meet at the valence top."]}, "run_times": {"this_property": ["r²SCAN+rVV10 single point with band energies, 2 runs (5 atoms, 75 k-points): 6 s (bands at 1 k-point) and 9 s (bands at 54 k-points) on 4 vCPUs (AMD EPYC).", "r²SCAN+rVV10 single point with band energies, 5 runs (5 atoms, 75 k-points): from 7 s (bands at 228 k-points) to 9 s (bands at 320 k-points) on 16 vCPUs (AMD EPYC), summing to 40 s.", "BoltzTraP2, band interpolation and Boltzmann transport (5 atoms, 4 bands, 748 irreducible k-points): 34 s on 4 vCPUs (AMD EPYC).", "Together these used 14 vCPU-minutes."]}}